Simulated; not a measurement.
{"formula": "Ba2Cu2ThTe5", "space_group": "C2/m", "property": "electric field gradients and quadrupole couplings", "method": {"name": "r²SCAN+rVV10", "program": "dft", "known_error": "In our tests on 74 crystals, 83 quadrupole couplings of various elements lay typically 10% from the measured ones, and within 25% four times in five, though small ones can be far off."}, "notes": ["The gradients are for atoms at rest. Vzz is the tensor's principal value of largest size. A coupling is the size of eQVzz/h, for the isotope's tabulated quadrupole moment Q (Stone, IAEA, INDC(NDS)-0833, 2021). A site's number counts its element's sites in the structure's order.", "Spin–orbit coupling is left out, which can move the gradients at and beside Th and Te. In our tests it moved some heavy elements' by next to nothing, and Bi's in Bi₂Se₃ by over half.", "We haven't compared a gradient at Th with measurement, so the known error doesn't cover it.", "The remaining notes are on the crystal's structure and ground state.", "r²SCAN+rVV10 puts Cu's and Ag's filled d levels too high, so such a compound's gap is typically 0.6 to 1.1 eV too narrow, and can close.", "With spin–orbit coupling a gap in r²SCAN+rVV10 is usually too narrow, so it needn't be nearer the real one than the gap without."], "caution": "Some of these results are doubtful; see the notes after them.", "values": {"sites": {"Ba": {"Vzz_1e21_V_per_m2": 4.87, "asymmetry": 0.17, "isotope": "137Ba", "quadrupole_coupling_size_MHz": 27.8, "highest_NQR_line_MHz": 14.0}, "Cu": {"Vzz_1e21_V_per_m2": 1.02, "asymmetry": 0.4, "Vzz_axis": "towards a neighbouring Te", "isotope": "63Cu", "quadrupole_coupling_size_MHz": 5.44, "highest_NQR_line_MHz": 2.79}, "Th": {"Vzz_1e21_V_per_m2": -14.6, "asymmetry": 0.49, "isotope": "229Th", "quadrupole_coupling_size_MHz": 1097, "highest_NQR_line_MHz": 316}, "Te1": {"Vzz_1e21_V_per_m2": 21.8, "asymmetry": 0.36}, "Te2": {"Vzz_1e21_V_per_m2": 16.3, "asymmetry": 0.87}, "Te3": {"Vzz_1e21_V_per_m2": 11.1, "asymmetry": 0.05}}}, "structure": {"cell": {"a": 15.006, "b": 4.496, "c": 10.364, "beta": 115.52}, "sites": [["Ba", "4i", 0.1752, 0, 0.6955], ["Cu", "4i", 0.4508, 0, 0.7168], ["Th", "2a", 0, 0, 0], ["Te", "2d", 0, 0.5, 0.5], ["Te", "4i", 0.1501, 0, 0.3196], ["Te", "4i", 0.3764, 0, 0.0636]], "relaxed_in": "r²SCAN+rVV10", "starting_structure": "a calculated one, made by putting other elements into a structure from the Materials Project or the Crystallography Open Database and relaxing it with the learned potential PET-OMat"}, "ground_state": {"method": "r²SCAN+rVV10", "program": "dft", "energy_above_hull_meV_per_atom": 0, "magnetic_order": "none"}, "notes_on_the_results": {"notes": ["By Löwdin's projections, Cu's d orbitals hold 9.81 electrons, and dxy + dx²−y² − (dxz + dyz)/2 − dz² is +0.02, with z along the axis of Vzz. These counts move charge from anions to cations, so they compare only between sites with like neighbours, and to about 0.03 electron. A positive imbalance makes Vzz more positive, but uneven p orbitals, which aren't counted, often outweigh it.", "Where the asymmetry is near 1, Vzz's sign and axis say little."]}, "run_times": {"this_property": ["r²SCAN+rVV10 single point with electric field gradients (10 atoms, 120 k-points): 15 s on 16 vCPUs (Intel Xeon).", "r²SCAN+rVV10 single point (10 atoms, 120 k-points): 19 s on 16 vCPUs (Intel Xeon).", "Together these used 9.1 vCPU-minutes."]}}